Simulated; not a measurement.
{"formula": "DyRhBi", "space_group": "P-62m", "property": "plasma frequency and Fermi velocity", "method": {"name": "r²SCAN", "program": "Our DFT code and BoltzTraP2 26.3.1", "known_error": "In our tests on 28 metals, its plasma frequencies missed the measured ones by 13% in the median and were mostly too high, most of all in the magnets Fe and FeSn, at 1.7 and 2.6 times the measured."}, "notes": ["BoltzTraP2 interpolated the bands from 108 irreducible k-points. The sums over the Fermi surface are at 300 K, without spin–orbit coupling. The plasma frequency is Drude's, unscreened. All electrons are taken to have one mean free path λ, which isn't calculated. Correlations that make electrons heavier are left out.", "The remaining notes are on the crystal's structure and ground state.", "A real form can lie above another if it is made at high pressure or temperature. DFT can also misrank two forms, as r²SCAN puts rutile above anatase, and hcp Co above bcc.", "Dy is calculated as trivalent, with its 4f electrons held in the core, so their moment and levels are left out. Its PAW file is pslibrary's, regenerated with an added f projector that was set by agreement with VASP.", "The ground state's values with spin–orbit coupling are our DFT code's without it, plus the changes that VASP finds in r²SCAN, since our DFT code can't add it with our PAW files that hold 4f electrons in the core."], "caution": "The crystal's structure or ground state is in some doubt; see the notes after the results.", "structure": {"cell": {"a": 7.603, "c": 3.966}, "sites": [["Dy", "3f", 0.3985, 0, 0], ["Rh", "1a", 0, 0, 0], ["Rh", "2d", "1/3", "2/3", 0.5], ["Bi", "3g", 0.733, 0, 0.5]], "relaxed_in": "r²SCAN", "starting_structure": "a calculated one from the Materials Project"}, "values": {"plasma_frequency_eV": 2.27, "rms_fermi_velocity_1e5_m_per_s": 2.92, "resistivity_times_mean_free_path_1e-16_ohm_m2": 30.9, "lowest_plasma_frequency_eV": 2.0, "highest_plasma_frequency_eV": 2.73, "resistivity_times_mean_free_path_along_best_axis_1e-16_ohm_m2": 21.3, "resistivity_times_mean_free_path_along_worst_axis_1e-16_ohm_m2": 39.8}, "ground_state": {"method": "r²SCAN", "program": "our DFT code", "energy_above_hull_meV_per_atom": 20, "magnetic_order_without_4f_moments": "none"}, "notes_on_the_results": {"notes": ["The plasma frequency is 2.00 eV in the ab plane and 2.73 along c, with a root mean square of 2.27. On their own k-mesh, these sums have 0.51 states per eV and atom at the Fermi level.", "The resistivity times λ is 39.8 × 10⁻¹⁶ Ω m² in the ab plane and 21.3 along c, with a harmonic mean of 30.9.", "The remaining notes are on the crystal's structure and ground state.", "The crystal lies 20 meV per atom above another structure of this formula, one from our own calculations in space group F-43m."]}, "run_times": {"this_property": ["Our DFT code, r²SCAN single point with band energies, 2 runs (9 atoms, 250 k-points): 29 s (bands at 49 k-points) and 29 s (bands at 108 k-points) on 4 vCPUs (AMD EPYC).", "Our DFT code, r²SCAN single point with band energies (9 atoms, 250 k-points, bands at 320 k-points): 21 s on 16 vCPUs (AMD EPYC).", "BoltzTraP2, band interpolation and Boltzmann transport, 2 runs (9 atoms, 6 bands): 4 s (49 irreducible k-points) and 4 s (108 irreducible k-points) on 4 vCPUs (AMD EPYC).", "Together these used 10 vCPU-minutes."]}}